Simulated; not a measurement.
{"formula": "Cs5CaNi4F15", "space_group": "P6_3/mmc", "property": "electric field gradients and quadrupole couplings", "method": {"name": "r²SCAN+U (U = 2.4 eV on Ni)", "program": "our DFT code", "known_error": "In our tests on 74 crystals, none a known magnet or with a U, 83 quadrupole couplings lay typically 10% from the measured ones, but small ones can be far off, and in four salts with nearly degenerate d orbitals Fe's Mössbauer splittings were mostly 1.6 to 3 times too large."}, "notes": ["The gradients are for atoms at rest. Vzz is the tensor's principal value of largest size. A coupling is the size of eQVzz/h, for the isotope's tabulated quadrupole moment Q (Stone, IAEA, INDC(NDS)-0833, 2021). A site's number counts its element's sites in the structure's order.", "The gradients are those of the magnetic state, whose order, uneven filling of the orbitals or slight distortion can give a site a gradient or an asymmetry that the structure's symmetry forbids. Where it makes a site's atoms differ, the largest is given. An NQR line leaves out the hyperfine field of that order, which would split it.", "The remaining notes are on the crystal's structure and ground state.", "In our tests on five chlorides and bromides, the gap in r²SCAN with a U was up to 1.5 eV too narrow. We have tested no fluoride, whose gap may be several eV too narrow.", "r²SCAN+U can choose the wrong magnetic order, or give one to a crystal that really has none."], "caution": "Some of these results are doubtful; see the notes after them.", "structure": {"cell": {"a": 6.226, "c": 25.256}, "sites": [["Cs", "2c", "1/3", "2/3", 0.25], ["Cs", "4e", 0, 0, 0.1555], ["Cs", "4f", "1/3", "2/3", 0.058], ["Ca", "2a", 0, 0, 0], ["Ni", "4f", "1/3", "2/3", 0.5913], ["Ni", "4f", "1/3", "2/3", 0.6975], ["F", "6h", 0.8088, 0.6176, 0.25], ["F", "12k", 0.175, 0.35, 0.5498], ["F", "12k", 0.4749, 0.9498, 0.6465]], "relaxed_in": "r²SCAN+U (U = 2.4 eV on Ni)", "starting_structure": "a measured one from the Crystallography Open Database"}, "values": {"sites": {"Cs1": {"Vzz_1e21_V_per_m2": 4.68, "asymmetry": 0.0, "isotope": "133Cs", "quadrupole_coupling_size_MHz": 0.388, "highest_NQR_line_MHz": 0.083}, "Cs2": {"Vzz_1e21_V_per_m2": 3.98, "asymmetry": 0.0, "isotope": "133Cs", "quadrupole_coupling_size_MHz": 0.33, "highest_NQR_line_MHz": 0.071}, "Cs3": {"Vzz_1e21_V_per_m2": 0.25, "asymmetry": 0.0, "isotope": "133Cs", "quadrupole_coupling_size_MHz": 0.021, "highest_NQR_line_MHz": 0.005}, "Ca": {"Vzz_1e21_V_per_m2": 1.03, "asymmetry": 0.0, "Vzz_axis": "along c", "isotope": "43Ca", "quadrupole_coupling_size_MHz": 1.02, "highest_NQR_line_MHz": 0.218}, "Ni1": {"Vzz_1e21_V_per_m2": -0.08, "asymmetry": 0.0, "isotope": "61Ni", "quadrupole_coupling_size_MHz": 0.313, "highest_NQR_line_MHz": 0.157}, "Ni2": {"Vzz_1e21_V_per_m2": -0.23, "asymmetry": 0.0, "isotope": "61Ni", "quadrupole_coupling_size_MHz": 0.908, "highest_NQR_line_MHz": 0.454}, "F1": {"Vzz_1e21_V_per_m2": -5.86, "asymmetry": 0.01}, "F2": {"Vzz_1e21_V_per_m2": 6.94, "asymmetry": 0.03}, "F3": {"Vzz_1e21_V_per_m2": -6.01, "asymmetry": 0.17}}}, "ground_state": {"method": "r²SCAN+U", "program": "our DFT code", "energy_above_hull_meV_per_atom": 1, "magnetic_order": "ferromagnetic", "kind_of_order_is_decided_in_this_method": false}, "notes_on_the_results": {"notes": ["The gradient at Ni1 and Ni2 is less sure than the known error says. In our repeats of gradients over 0.3 × 10²¹ V/m² that passed our other checks, our DFT code's and VASP's sizes differed by over a quarter at 17 of 48 sites of Ni and 12 of 44 of Ir, against 4% of all others.", "The remaining notes are on the crystal's structure and ground state.", "The magnetic order is undecided, since the lowest states are too close to rank with confidence."]}, "run_times": {"this_property": ["Our DFT code, r²SCAN+U single point with electric field gradients (50 atoms, 72 k-points, spin-polarised): 1.9 min on 16 vCPUs (Intel Xeon)."]}}